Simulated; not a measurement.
{"formula": "CsAuBr3", "space_group": "I4/mmm", "property": "relaxed structure and ground state", "method": {"name": "PBE", "program": "VASP 6.6.1", "in_general": "The crystal is relaxed with density functional theory in VASP, a plane-wave PAW code, using PBE, a GGA functional, with spin. DFT starts from a learned potential's guess (PET-MAD or PET-OMat) where that lies near the starting structure, and from the starting structure too where the guess goes far. A few collinear magnetic orders are tried wherever a moment survives, and the relaxation keeps the starting symmetry unless such an order lowers it. All this is at 0 K, for perfectly ordered crystals, without zero-point energy, spin–orbit coupling, a Hubbard U or long-range dispersion forces. VASP gives the energies, forces and stresses, and our own optimiser moves the atoms and the cell, with the stress corrected for the finite cutoff."}, "structure": {"cell": {"a": 7.937, "c": 11.794}, "sites": [["Cs", "4d", 0, 0.5, 0.25], ["Au", "2a", 0, 0, 0], ["Au", "2b", 0, 0, 0.5], ["Br", "4e", 0, 0, 0.2078], ["Br", "8h", 0.2767, 0.2767, 0]], "relaxed_in": "PBE", "starting_structure": "a calculated one from the Materials Project", "before_relaxation": {"space_group": "I4/mmm", "cell": {"a": 7.81, "c": 11.461}, "sites": [["Cs", "4d", 0, 0.5, 0.25], ["Au", "2a", 0, 0, 0], ["Au", "2b", 0, 0, 0.5], ["Br", "4e", 0, 0, 0.2131], ["Br", "8h", 0.2746, 0.2746, 0]]}}, "values": {"volume_Å3_per_atom": 37.15, "density_g_per_cm3": 5.09, "formation_energy_eV_per_atom": -0.915, "band_gap_eV": 0.75, "least_direct_gap_eV": 0.76, "magnetic_order": "none"}, "notes_on_the_results": {"notes": ["Relaxed CsAuBr₃: space group I4/mmm, 10 atoms in the primitive cell, 37.15 Å³ per atom, 5.09 g/cm³", "Neighbours: Cs has 12 Br (4 at 4.00 and 8 at 4.08 Å) [CsBr₁₂ cuboctahedron]. Au1 has 6 Br (2 at 2.45 and 4 at 3.11 Å, the nearest two 180° apart). Au2 has 6 Br (4 at 2.51 and 2 at 3.45 Å) [AuBr₄ square]. Br1 has 2 Au at 2.45 and 3.45 Å (180° apart) and 4 Cs at 4.00 Å. Br2 has 2 Au at 2.51 and 3.11 Å (180° apart) and 4 Cs at 4.08 Å.", "Formation energy: −0.915 eV per atom, from bcc Cs (space group Im-3m), fcc Au (space group Fm-3m) and solid Br₂ (space group Cmce).", "Magnetism: no moments survive from a start with parallel spins.", "Band gap (PBE): 0.75 eV, indirect, from a point near k = (0.43, 0, 0.05) to a point near k = (0.5, 0, 0.07). At their nearest, the two edges' k-points lie 0.06 Å⁻¹ apart. The least direct gap is 0.76 eV, at a point near k = (0.47, 0, 0). Here k is in the reciprocal axes of the conventional cell."]}, "run_times": {"this_calculation": ["VASP, PBE single point (10 atoms, 16 k-points, spin-polarised, light settings): 48 s on 16 vCPUs (AMD EPYC).", "The learned potential PET-OMat, finite-difference Hessian to precondition DFT's relaxation, 3 runs (10 atoms): 7 to 12 s each on 4 vCPUs, summing to 31 s.", "VASP, PBE relaxation, 3 runs (10 atoms): from 87 s (3×3×3 k-mesh, 3 steps) to 97 s (3×3×3 k-mesh, 4 steps) on 16 vCPUs, summing to 4.6 min.", "VASP, PBE single point with band energies (10 atoms, 75 k-points, bands at 116 k-points): 2.7 min on 16 vCPUs (Intel Xeon).", "Together these used 2.2 vCPU-hours."]}}